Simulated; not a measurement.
{"formula": "Hf3CoPd2Zn3", "space_group": "P-62m", "property": "plasma frequency and Fermi velocity", "method": {"name": "r²SCAN", "program": "The DFT code and BoltzTraP2 26.3.1", "known_error": "In our tests on 28 metals, its plasma frequencies missed the measured ones by 13% in the median and were mostly too high, most of all in the magnets Fe and FeSn, at 1.7 and 2.6 times the measured."}, "notes": ["BoltzTraP2 interpolated the bands from 132 irreducible k-points. The sums over the Fermi surface are at 300 K, without spin–orbit coupling. The plasma frequency is Drude's, unscreened. All electrons are taken to have one mean free path λ, which isn't calculated. Correlations that make electrons heavier are left out.", "The remaining notes are on the crystal's structure and ground state.", "r²SCAN puts the magnetic metals Cr, Fe and Co too low in energy beside many of their compounds, so one that has been made can seem unstable, most of all where that element is among its competing phases."], "structure": {"cell": {"a": 7.308, "c": 3.176}, "sites": [["Hf", "3f", 0.2677, 0, 0], ["Co", "1b", 0, 0, 0.5], ["Pd", "2c", "1/3", "2/3", 0], ["Zn", "3g", 0.6221, 0, 0.5]], "relaxed_in": "r²SCAN", "starting_structure": "a calculated one from the Alexandria database"}, "values": {"plasma_frequency_eV": 2.2, "rms_fermi_velocity_1e5_m_per_s": 3.23, "resistivity_times_mean_free_path_1e-16_ohm_m2": 33.7, "lowest_plasma_frequency_eV": 1.65, "highest_plasma_frequency_eV": 3.02, "resistivity_times_mean_free_path_along_best_axis_1e-16_ohm_m2": 20.1, "resistivity_times_mean_free_path_along_worst_axis_1e-16_ohm_m2": 51.0}, "ground_state": {"method": "r²SCAN", "program": "dft", "energy_above_hull_meV_per_atom": 77, "magnetic_order": "none"}, "notes_on_the_results": {"notes": ["The plasma frequency is 1.65 eV in the ab plane and 3.02 along c, with a root mean square of 2.20. On their own k-mesh, these sums have 0.29 states per eV and atom at the Fermi level.", "The resistivity times λ is 51.0 × 10⁻¹⁶ Ω m² in the ab plane and 20.1 along c, with a harmonic mean of 33.7."]}, "run_times": {"this_property": ["r²SCAN single point with band energies, 2 runs (9 atoms, 432 k-points): 35 s (bands at 64 k-points) and 48 s (bands at 132 k-points) on 4 vCPUs (AMD EPYC).", "r²SCAN single point with band energies (9 atoms, 432 k-points, bands at 320 k-points): 25 s on 16 vCPUs (AMD EPYC).", "BoltzTraP2, band interpolation and Boltzmann transport, 2 runs (9 atoms): 4 s (4 bands, 64 irreducible k-points) and 4 s (6 bands, 132 irreducible k-points) on 4 vCPUs (AMD EPYC).", "Together these used 13 vCPU-minutes."]}}